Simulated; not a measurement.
{"formula": "CrPt9Zn2", "space_group": "P4/mmm", "property": "Bader charges", "method": {"name": "r²SCAN, with Bader's analysis of the density", "program": "our DFT code", "known_error": "In our tests on over 100 crystals, our DFT code's and VASP's mean charges of an element differed by 0.01 e in the median, and by about 0.3 e at most, in perchlorates, where our DFT code's match a calculation with all the electrons."}, "notes": ["Sites are numbered by element in the order of the structure's list, and are given only where an element's atoms differ by 0.05 e or more.", "A Bader charge is not an oxidation state: in a salt it's usually smaller, and in an alloy it also counts how the atoms share the space.", "Our own script averages the atoms' charges, and gives any maximum of the density on a bond between two like atoms of a non-metal or metalloid to those atoms.", "Electrons between the atoms, as in an electride, count as an atom's unless the density has a maximum there.", "The values leave out spin–orbit coupling.", "The remaining notes are on the crystal's structure and ground state.", "r²SCAN can give a metal moments that are too large, or that the real one lacks, and can choose the wrong order."], "structure": {"cell": {"a": 3.909, "c": 11.597}, "sites": [["Cr", "1a", 0, 0, 0], ["Pt", "1c", 0.5, 0.5, 0], ["Pt", "2e", 0, 0.5, 0.5], ["Pt", "2h", 0.5, 0.5, 0.3327], ["Pt", "4i", 0, 0.5, 0.1649], ["Zn", "2g", 0, 0, 0.3356]], "relaxed_in": "r²SCAN", "starting_structure": "a calculated one from the Alexandria database"}, "values": {"mean_charges_e": {"Cr": 1.22, "Pt": -0.31, "Zn": 0.79}, "charges_of_unlike_sites_e": {"Pt1": -0.36, "Pt2": -0.28, "Pt3": -0.28, "Pt4": -0.34}, "mean_basin_volumes_Å3": {"Cr": 9.3, "Pt": 16.5, "Zn": 9.8}}, "ground_state": {"method": "r²SCAN", "program": "our DFT code", "energy_above_hull_meV_per_atom": 0, "magnetic_order": "antiferromagnetic"}, "run_times": {"this_property": ["Our DFT code, r²SCAN single point with Bader charges (24 atoms, 300 k-points, spin-polarised): 75 s on 16 vCPUs (AMD EPYC)."]}}